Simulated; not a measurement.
{"formula": "Ca2Fe(BO3)2", "space_group": "C2/m", "property": "electric field gradients and quadrupole couplings", "method": {"name": "r²SCAN+U (U = 2.5 eV on Fe)", "program": "dft", "known_error": "In our tests on 74 crystals, none a known magnet or with a U, 83 quadrupole couplings lay typically 10% from the measured ones, but small ones can be far off, and in four salts with nearly degenerate d orbitals Fe's Mössbauer splittings were mostly 1.6 to 3 times too large."}, "notes": ["The gradients are for atoms at rest. Vzz is the tensor's principal value of largest size. A coupling is the size of eQVzz/h, for the isotope's tabulated quadrupole moment Q (Stone, IAEA, INDC(NDS)-0833, 2021). A site's number counts its element's sites in the structure's order.", "The gradients are those of the magnetic state, whose order, uneven filling of the orbitals or slight distortion can give a site a gradient or an asymmetry that the structure's symmetry forbids. Where it makes a site's atoms differ, the largest is given. An NQR line leaves out the hyperfine field of that order, which would split it.", "The remaining notes are on the crystal's structure and ground state.", "In our tests on oxides, the gap in r²SCAN with a U missed measured ones by 0.5 eV on average, and was about as often too wide as too narrow.", "r²SCAN+U can choose the wrong magnetic order, or give one to a crystal that really has none."], "caution": "The crystal's structure or ground state is in some doubt; see the notes after the results.", "structure": {"cell": {"a": 8.726, "b": 5.104, "c": 5.86, "beta": 116.88}, "sites": [["Ca", "4i", 0.2019, 0, 0.6833], ["Fe", "2a", 0, 0, 0], ["B", "4i", 0.4535, 0, 0.2429], ["O", "4i", 0.2797, 0, 0.1375], ["O", "8j", 0.0474, 0.2691, 0.294]], "relaxed_in": "r²SCAN+U (U = 2.5 eV on Fe)", "starting_structure": "a guess, made by putting other elements into a known structure and scaling its cell"}, "values": {"sites": {"Ca": {"Vzz_1e21_V_per_m2": -0.75, "asymmetry": 0.39, "isotope": "43Ca", "quadrupole_coupling_size_MHz": 0.736, "highest_NQR_line_MHz": 0.155}, "Fe": {"Vzz_1e21_V_per_m2": 19.1, "asymmetry": 0.58}, "B": {"Vzz_1e21_V_per_m2": 2.68, "asymmetry": 0.13, "Vzz_axis": "along c", "isotope": "11B", "quadrupole_coupling_size_MHz": 2.63, "highest_NQR_line_MHz": 1.32}, "O1": {"Vzz_1e21_V_per_m2": -6.67, "asymmetry": 0.78, "isotope": "17O", "quadrupole_coupling_size_MHz": 4.13, "highest_NQR_line_MHz": 1.13}, "O2": {"Vzz_1e21_V_per_m2": -5.52, "asymmetry": 0.65, "isotope": "17O", "quadrupole_coupling_size_MHz": 3.42, "highest_NQR_line_MHz": 0.958}}}, "ground_state": {"method": "r²SCAN+U", "program": "dft", "energy_above_hull_meV_per_atom": 29, "magnetic_order": "antiferromagnetic"}, "notes_on_the_results": {"notes": ["By Löwdin's projections, B's p orbital along the axis of Vzz holds 0.56 electrons, and the two across it 0.65 each on average. These counts move charge from anions to cations, so they compare only between sites with like neighbours, and to about 0.03 electron. In our tests an imbalance of under 0.2 electron followed the gradient poorly.", "The remaining notes are on the crystal's structure and ground state.", "The lowest calculated mixture of competing phases rests on the fitted energy of Fe, with which that metal's compounds are usually off by 0.1 eV for each of its atoms, and seldom by over 0.3. Alloys and other metal-rich compounds of Fe are left out in r²SCAN+U, and one of them might lower the mixture.", "The electrons with a U may settle in several states, and this is the lowest that a search found in this cell."]}, "run_times": {"this_property": ["r²SCAN+U single point with electric field gradients (22 atoms, 192 k-points, spin-polarised): 47 s on 16 vCPUs (AMD EPYC).", "r²SCAN+U single point (22 atoms, 192 k-points, spin-polarised): 71 s on 16 vCPUs (AMD EPYC).", "Together these used 31 vCPU-minutes."]}}